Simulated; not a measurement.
{"formula": "Ca5AuPb4", "space_group": "P4/mmm", "property": "orbital make-up of the electronic states", "method": {"name": "r²SCAN, with Löwdin's projections of the states", "program": "our DFT code", "known_error": "In our tests on 61 crystals, our DFT code and VASP agreed within 0.05 eV on a centre and 1 point on a share nine times in ten, but another choice of orbitals often changes a share by 10 to 60% of itself, and typically moves a centre by 0.1 eV, or by 0.3 for an early metal's d and 0.7 for a metal's p."}, "notes": ["Our DFT code projects the states on free atoms' orbitals, made orthogonal by Löwdin's method, and our own script averages over energy, so counts and shares are approximate.", "A shell's centre is the mean energy of the middle 80% of its filled states, over all its element's atoms, and its marks are the means around their 10% and 90% points. Its count includes its share of the bonds, so a formally empty shell has one too.", "Energies are from the Fermi level, and states are counted down to −12 eV, or −17 for Pb 6s and Pb 6p. A shell may have gaps between its marks, so its centre is a mean and needn't be a level. Weight in a distant band can pull a mark far out, and the centre too.", "Densities of states are of both spins, and are converged to about 5%, except beside narrow peaks and in dips. Those at the Fermi level are averaged over about 0.1 eV, so beside a steep edge they take in its tail.", "The rest of the states lies in shells that aren't named, such as most elements' outer s, or in no orbital, as between the atoms. Most metals' empty p shells aren't projected on, so their neighbours' counts and shares take in part of that weight.", "The empty d shell of Ca is projected on for the shares, and not for the counts.", "The d shell of Ca is wide enough to take in part of the neighbours' states, so its weight at the Fermi level can be too high.", "These states are calculated without spin–orbit coupling, which would split Au 5d and Pb 6p."], "structure": {"cell": {"a": 3.62, "c": 21.588}, "sites": [["Ca", "1a", 0, 0, 0], ["Ca", "2g", 0, 0, 0.2095], ["Ca", "2g", 0, 0, 0.4162], ["Au", "1d", 0.5, 0.5, 0.5], ["Pb", "2h", 0.5, 0.5, 0.1048], ["Pb", "2h", 0.5, 0.5, 0.3138]], "relaxed_in": "r²SCAN", "starting_structure": "a calculated one from the Alexandria database"}, "values": {"filled_shells": {"Au 5d": {"electrons_per_atom": 9.8, "centre_eV": -4.59, "lower_mark_eV": -5.0, "upper_mark_eV": -4.1}, "Pb 6s": {"electrons_per_atom": 1.8, "centre_eV": -8.54, "lower_mark_eV": -9.7, "upper_mark_eV": -5.3}, "Pb 6p": {"electrons_per_atom": 3.5, "centre_eV": -1.83, "lower_mark_eV": -4.0, "upper_mark_eV": -0.5}}, "states_at_the_fermi_level_per_eV_per_atom": 0.37, "mean_states_per_eV_per_atom_in_ranges_from_the_fermi_level": {"−1.5 to 0 eV": 0.49, "−0.3 to 0 eV": 0.4, "0 to 0.3 eV": 0.37, "0 to 1.5 eV": 0.43}, "shares_at_the_fermi_level_percent": {"Pb 6p": 45, "Ca 3d": 34, "Pb 6s": 5, "Au 5d": 1, "the rest": 15}, "states_at_the_fermi_level_per_eV_per_atom_of_its_element": {"Ca 3d": 0.25, "Au 5d": 0.036, "Pb 6s": 0.043, "Pb 6p": 0.43}}, "ground_state": {"method": "r²SCAN", "program": "our DFT code", "energy_above_hull_meV_per_atom": 3, "magnetic_order": "none"}, "notes_on_the_results": {"notes": ["Within 1.5 eV of the Fermi level the density of states, per eV and atom and averaged over about 0.1 eV, is highest (0.70) at the upper end of that range. Within 1.5 eV of the Fermi level it is lowest (0.35) at +0.30 eV."]}, "run_times": {"this_property": ["Our DFT code, r²SCAN single point with density of states, 2 runs (10 atoms, 300 k-points, 972-point k-mesh for the density of states): 22 to 39 s each on 16 vCPUs (Intel Xeon).", "Of these, the runs added for the analysis of the shells (methods run: r²SCAN) used 5.9 vCPU-minutes.", "Of these, the runs added for the analysis of the Fermi level (methods run: r²SCAN) used 10 vCPU-minutes.", "A calculation may also rest on runs that weren't added for it."]}}